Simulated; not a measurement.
{"formula": "ZrTi2Al", "space_group": "Cmcm", "property": "magnetic moments under pressure", "method": {"name": "r²SCAN, from cells of slightly less and more volume with the shape and atoms relaxed, at 0 K", "program": "dft", "known_error": "In our tests of r²SCAN on three strongly magnetic metals, the net moment's fall with pressure was within 12% of the measured one in two of them, but three times too small in YFe₂, and in 29 crystals whose d ln m/d ln V was 1 or more, another meta-GGA found no magnetic order in half, and typically differed by a factor of two in the rest."}, "caution": "The crystal's structure or ground state is in some doubt; see the notes after the results.", "values": {"log_moment_slope_with_log_volume": 9.31, "hydrostatic_bulk_modulus_GPa": 101}, "structure": {"cell": {"a": 5.947, "b": 10.254, "c": 4.78}, "sites": [["Zr", "4c", 0, 0.1655, 0.25], ["Ti", "8g", 0.2318, 0.4194, 0.25], ["Al", "4c", 0, 0.6654, 0.25]], "relaxed_in": "r²SCAN", "starting_structure": "a calculated one from the Open Quantum Materials Database"}, "ground_state": {"method": "r²SCAN", "program": "dft", "energy_above_hull_meV_per_atom": 23, "magnetic_order": "antiferromagnetic"}, "notes_on_the_results": {"notes": ["With 2% less and more volume (steps of 0.02 in ln V), and the shape and atoms relaxed, in the same magnetic order, the pressure changes by +2.10 and −1.96 GPa, which is a bulk modulus of 101 GPa. Each 1% of volume changes a by 0.22%, b by 0.48% and c by 0.30%.", "The integral of the spin density's size, which is 0.29 μB per atom, changes by −19.92% when squeezed and by +17.33% when stretched, so d ln m/d ln V is 9.31.", "The remaining notes are on the crystal's structure and ground state.", "Learned potentials relaxed some other structures of this formula and put them higher, and DFT didn't calculate them, so one may still be lower.", "Only some starts reach its moments, and DFT often gives such a metal moments that the real one lacks, so this one's may not be real."]}, "run_times": {"this_property": ["r²SCAN relaxation in a fixed cell, 8 runs (8 atoms, 672 k-points, spin-polarised): from 17 s (2 steps) to 52 s (3 steps) on 16 vCPUs, summing to 4.8 min."]}}